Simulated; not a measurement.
{"formula": "CaMo2O7", "space_group": "P2_1", "property": "Seebeck coefficient against doping and temperature", "of": {"carriers": "holes"}, "method": {"name": "Boltzmann equation at a constant relaxation time, on r²SCAN's bands with spin–orbit coupling", "program": "The DFT code and BoltzTraP2 26.3.1", "known_error": "In our only tests with gaps over 1 eV in r²SCAN, on three oxides and TiCoSb, whose gaps reach 2.2 eV, it fell short of all 14 measured coefficients, typically by a third."}, "notes": ["BoltzTraP2 interpolated the bands from 40 k-points that symmetry leaves distinct, and misses further points near the edges by about 1 meV.", "Each mass is that of one parabolic band with as many holes and the same conductivity or Seebeck coefficient.", "The values without an axis are for grains of all orientations side by side. In so low a symmetry the axes are the conductivity's principal ones, which are found anew at each doping and temperature.", "While one sign of carrier conducts, the coefficient depends on how the relaxation time changes with energy, and not on its length. The second set of values has scattering in proportion to the density of states, which in doped crystals missed measurements by more, nearly always falling short, and sometimes had the wrong sign.", "Doping only moves the Fermi level in the static crystal's bands, which is crude at 10²¹ per cm³. Phonon drag and polarons are left out, and whether the crystal can be so doped or so heated isn't calculated.", "The remaining notes are on the crystal's structure and ground state.", "In a wide-gap oxide of Ti, V, Nb, Ta, Mo or W, the gap in r²SCAN is typically 0 to 15% below the measured edge of absorption, by our tests."], "caution": "Some of these results are doubtful; see the notes after them.", "structure": {"cell": {"a": 6.99, "b": 7.333, "c": 7.359, "beta": 100.93}, "sites": [["Ca", "2a", 0.1264, 0, 0.0391], ["Mo", "2a", 0.2429, 0.1082, 0.5648], ["Mo", "2a", 0.3541, 0.5095, 0.0878], ["O", "2a", 0.1019, 0.0457, 0.7267], ["O", "2a", 0.1699, 0.9959, 0.3533], ["O", "2a", 0.1865, 0.6843, 0.012], ["O", "2a", 0.2056, 0.3163, 0.0663], ["O", "2a", 0.2274, 0.3369, 0.5315], ["O", "2a", 0.4765, 0.9905, 0.0546], ["O", "2a", 0.4925, 0.548, 0.3247]], "relaxed_in": "r²SCAN", "starting_structure": "a calculated one from the Alexandria database"}, "values": {"net_doping_per_cm3": [1e+18, 1e+19, 1e+20, 1e+21], "seebeck_coefficient_microvolt_per_K": {"300 K": [819, 621, 422, 221], "600 K": [864, 665, 467, 268], "900 K": [898, 700, 502, 304]}, "seebeck_coefficient_with_scattering_by_density_of_states_microvolt_per_K": {"300 K": [848, 650, 452, 255], "600 K": [904, 706, 508, 309], "900 K": [935, 738, 539, 340]}, "seebeck_coefficient_by_axis_microvolt_per_K": {"best conducting": {"300 K": [832, 634, 435, 232], "600 K": [861, 662, 464, 263], "900 K": [890, 692, 493, 294]}, "second": {"300 K": [793, 595, 396, 199], "600 K": [868, 669, 471, 275], "900 K": [912, 715, 516, 320]}, "third": {"300 K": [803, 605, 406, 204], "600 K": [871, 672, 474, 278], "900 K": [916, 718, 520, 323]}}, "conductivity_over_relaxation_time_1e18_per_ohm_m_s": {"300 K": [0.00028, 0.0028, 0.028, 0.26], "600 K": [0.0002, 0.002, 0.02, 0.19], "900 K": [0.00017, 0.0017, 0.017, 0.17]}, "conductivity_over_relaxation_time_by_axis_1e18_per_ohm_m_s": {"best conducting": {"300 K": [0.00053, 0.0053, 0.053, 0.51], "600 K": [0.00039, 0.0039, 0.039, 0.38], "900 K": [0.00033, 0.0033, 0.033, 0.33]}, "second": {"300 K": [0.0002, 0.002, 0.02, 0.18], "600 K": [0.00013, 0.0013, 0.013, 0.13], "900 K": [0.00012, 0.0012, 0.012, 0.12]}, "third": {"300 K": [0.00011, 0.0011, 0.011, 0.095], "600 K": [7.3e-05, 0.00073, 0.0072, 0.069], "900 K": [6.8e-05, 0.00068, 0.0068, 0.067]}}, "fermi_level_below_the_valence_band_top_eV": {"300 K": [-0.21, -0.15, -0.09, -0.03], "600 K": [-0.45, -0.33, -0.21, -0.09], "900 K": [-0.7, -0.52, -0.34, -0.16]}, "conductivity_mass_in_electron_masses": {"300 K": [100, 100, 100, 110], "600 K": [140, 140, 140, 150], "900 K": [160, 160, 160, 170]}, "seebeck_mass_in_electron_masses": {"300 K": [12, 12, 12, 12], "600 K": [8.8, 8.8, 8.7, 8.5], "900 K": [7.6, 7.7, 7.7, 7.5]}, "highest_power_factor_over_relaxation_time_1e10_W_per_m_K2_s": {"300 K": 1.3, "600 K": 1.4, "900 K": 1.6}, "doping_at_that_power_factor_per_cm3": {"300 K": 1e+21, "600 K": 1e+21, "900 K": 1e+21}, "seebeck_coefficient_at_that_power_factor_microvolt_per_K": {"300 K": 221, "600 K": 268, "900 K": 304}, "gap_of_these_bands_eV": 3.98}, "ground_state": {"method": "r²SCAN", "program": "dft", "energy_above_hull_meV_per_atom": 98, "magnetic_order": "none"}, "notes_on_the_results": {"notes": ["The holes are so heavy that they may hop rather than move in bands, which the calculation assumes.", "The bands have a gap of 3.98 eV, against a gap of 4.00 eV without spin–orbit coupling.", "Within 0.3 eV of their top, the valence bands have maxima at the zone-boundary point k = (0.5, 0, 0) (one valley), at the zone-boundary point k = (0, 0.5, 0) (one valley, 0.02 eV lower), at the zone-boundary point k = (0.5, 0, −0.5) (one valley, 0.11 eV lower), at the zone-boundary point k = (0, 0.5, 0) (one valley, 0.20 eV lower) and further off at other points. Here k is in the reciprocal axes of the conventional cell. Valleys with a barrier of under 15 meV between them count as one.", "The highest power factor is sought among the dopings of 10¹⁷ to 10²¹ per cm³ that give the coefficient the carriers' own sign, and leave the Fermi level within 0.5 eV of the gap. At 300, 600 and 900 K it is still rising at one of those limits."]}, "run_times": {"this_property": ["r²SCAN+SOC single point with band energies, 2 runs (20 atoms, 24 k-points, bands at 40 k-points): 43 to 51 s each on 16 vCPUs (AMD EPYC).", "BoltzTraP2, band interpolation and Boltzmann transport (20 atoms, 44 bands, 40 irreducible k-points): 8 s on 4 vCPUs (AMD EPYC).", "BoltzTraP2, band interpolation and search for valleys (20 atoms, 44 bands, 40 irreducible k-points): 3 s on 4 vCPUs (AMD EPYC).", "Together these used 26 vCPU-minutes."]}}